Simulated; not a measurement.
{"film": "amorphous InGaZnO₄ of low density (5.53 g/cm³)", "defect": "an oxygen vacancy", "method": "Plane-wave PAW DFT in VASP 6.6.1, with the potentials In_d, Ga_d_GW, Zn, O and H, at 450 eV, in a periodic amorphous cell of about 72 metal atoms, made self-consistent at the one k-point (¼, ¼, ¼). Each run begins with a rough one in PBEsol, which in a charged cell gives a BRMIX warning, as it starts from neutral atoms. Every run is a single point at a structure that r²SCAN relaxed in our DFT code, in a cell that a learned potential had quenched. A defect's structure is a minimum from a search about one site. It needn't be the lowest there, nor its charge the stable one. The cell has one defect for about 100 O, and a uniform background cancels any charge. Its O are matched to the perfect film's by the least movement, which also names any vacant site, and a distance from the defect is from the nearest of that site and its H. r²SCAN and LAK are meta-GGAs, and HSE06 is a screened hybrid. A shift is a core electron's binding energy, as XPS sees it, less its element's mean in the perfect cell. An initial-state shift has no hole, and is that of the depth of r²SCAN's 1s level, for the metals too. A shift with the hole comes from the cost in total energy of taking an electron from one atom's O 1s, In 3d, Ga 2p or Zn 2p shell and out of the cell, while the valence electrons relax, without spin, and the atoms and the other core electrons are held. That cost less the 1s level's depth is set against its mean over eight O, or two atoms of that metal, drawn at random from the perfect cell, and the difference is added to the initial-state shift. A defect's cell is aligned with the perfect one on the levels of the half of the atoms that lie furthest from the defect. The atoms described are any hydroxyl's O, the nearest metal to any H on metal and, where electrons are trapped, the nearby metal or pair of metals whose spheres gain most s electrons in r²SCAN. Beside an H, those must also match the metals that hold the electrons in our DFT code. If that leaves no O or no metal, the most changed one is added, which is that within 4 Å whose 1s level the defect moves most, up or down. In, Ga and Zn count as bonded to O within 2.65, 2.35 and 2.5 Å, and to H within 2.45, 2.2 and 2.25, and H to O within 1.3.", "film's_making": "The film is modelled by 8 cubic, periodic and stoichiometric cells of 168 atoms, with no surface and no hydrogen of their own. A learned potential cooled each from a melt, at 10 K/ps from 1,900 to 700 K, in a swollen box that it then released, which left it less dense, with wider voids. r²SCAN relaxed the cells to zero pressure, though a cube keeps a shear stress of about 1 GPa, and aged them: it put a vacancy (neutral, and +2) or a proton at each O, or a hydride beside each metal atom, relaxed, undid that and relaxed again, and kept any form that was over 0.04 eV lower with no O–O or metal–metal bond. A wider search can still find lower ones. A sputtered or ALD film isn't made so, and its structure may differ.", "known_errors": "An initial-state shift can have the wrong sign beside a defect: in our first 450 or so defects, r²SCAN's hole added 0.4 to 1.0 eV at a hydroxyl, and took 0.3 to 1.0 eV from a metal with trapped electrons, 0.2 ± 0.1 from a hydride's metal and 0.1 ± 0.2 from an O beside a vacancy. Beside a charged defect that was alone, with no free carriers, the shifts would be roughly 0.2 eV higher for each positive charge and lower for each negative one, which can be 100% of them, and that isn't added. The few drawn atoms leave the zero of the shifts with a hole unsure by about 0.04 eV, or 8% of a shift of 0.5 eV. In five defects' cells, a cutoff of 600 eV or four k-points moved r²SCAN's shifts by at most 0.01 eV, or 2% of their mean size. Between gases, such shifts were within about 5% of those of PySCF with all electrons, though each metal had only two or three gases. No larger cell was tried, and no second code has repeated a film.", "lab_check": "Against hydroxyls' measured O 1s shifts in eight crystalline hydroxides and oxyhydroxides, r²SCAN's were 14% (0.16 eV) off on average, mostly too small, which passes our bar of 25%. LAK's and HSE06's were 12% off. In amorphous InGaZnO₄, ZnGa₂O₄ and ZnAl₂O₄, seven separations of O 1s from a metal's line, less the same in that metal's own oxide, were 92% (0.23 eV) off in r²SCAN, which misses that bar, though the sources themselves scatter by 0.1 to 0.3 eV. The shifts of metal–metal bonds in GaSe and InSe had the right sign and were 33% too small, but are too few for a test. No shift at a vacancy or a hydride was checked.", "series": "XPS shifts: oxygen vacancies in amorphous InGaZnO₄ of low density (5.53 g/cm³)", "cell": {"name": "cell 7, site 147", "atoms_with_no_defect": "In24 Ga24 Zn24 O96", "side_Å": 13.14, "film's_density_g/cm³": 5.53}, "charge": "0", "metals_about_the_vacant_site_in_the_perfect_film": "GaZn2", "atoms_within_4_Å_of_the_defect_or_described_below,_by_their_numbers_in_this_cell,_xyz_in_Å": "the vacant site: 0.00 0.00 0.00; Ga 24: -1.08 0.44 0.84; Zn 68: -0.89 -1.22 -0.91; O 121: 0.00 1.72 1.70; O 94: 1.98 1.81 -0.53; Ga 39: 0.82 2.79 0.47; O 100: -1.97 -0.25 2.32; O 114: 0.35 -1.84 2.43; O 125: -2.63 1.58 0.20; Zn 64: 3.07 0.55 0.31; O 112: -0.28 -3.18 -0.02; O 79: -0.50 3.37 -0.61; O 72: -3.06 -1.53 -0.60; O 159: 3.22 -1.23 -0.55; O 123: -0.84 -2.20 -2.63; O 89: 0.71 0.13 -3.59; Ga 27: 1.74 -0.97 3.19; O 118: 3.13 -0.43 2.05; Ga 44: 0.77 -3.40 1.46", "atoms": [{"line": "O 1s of atom 100", "is": "the most changed O within 4 Å", "neighbours_(and_how_many_O_each_metal_has)": "Ga at 1.81 Å (4 O), Ga at 1.86 Å (3 O), In at 2.14 Å (6 O)", "from_the_defect_Å": 3.06, "in_the_perfect_film": "Ga at 1.80 Å (4 O), Ga at 1.83 Å (4 O), In at 2.17 Å (6 O)", "moved_from_there_Å": 0.07, "initial-state_shift_in_r²SCAN_eV": -0.56, "of_which_the_change_from_the_perfect_film_eV": -0.42, "shift_with_the_hole_eV": {"r²SCAN": -0.34, "LAK": -0.34, "HSE06": -0.4}}, {"line": "Ga 2p of atom 24", "is": "a metal with a share of the trapped electrons", "neighbours": "O at 1.86, 1.88 and 2.03 Å; nearest metal Zn at 2.42 Å", "from_the_defect_Å": 1.43, "in_the_perfect_film": "O at 1.80, 1.82, 1.84 and 1.93 Å; nearest metal Ga at 2.98 Å", "moved_from_there_Å": 0.49, "s_electrons_gained_in_r²SCAN": 0.11, "initial-state_shift_in_r²SCAN_eV": -0.29, "of_which_the_change_from_the_perfect_film_eV": -0.15, "shift_with_the_hole_eV": {"r²SCAN": -0.79, "LAK": -0.8, "HSE06": -0.87}}, {"line": "Zn 2p of atom 68", "is": "a metal with a share of the trapped electrons", "neighbours": "O at 1.98, 2.20 and 2.23 Å; nearest metal Ga at 2.42 Å", "from_the_defect_Å": 1.77, "in_the_perfect_film": "O at 1.87, 1.92, 2.09 and 2.15 Å; nearest metal In at 3.03 Å", "moved_from_there_Å": 0.19, "s_electrons_gained_in_r²SCAN": 0.1, "initial-state_shift_in_r²SCAN_eV": 0.74, "of_which_the_change_from_the_perfect_film_eV": 0.47, "shift_with_the_hole_eV": {"r²SCAN": 0.13, "LAK": 0.12, "HSE06": 0.04}}], "other_atoms_within_4_Å": {"columns": "the atom (and its neighbours), its distance from the defect in Å, its initial-state shift in r²SCAN, and the change in that from the perfect film, in eV", "rows": ["O 121 (Ga2Zn) 2.42 -0.41 -0.39", "O 94 (GaZn2, was InGaZn2) 2.74 -0.26 -0.24", "Ga 39 (4 O) 2.95 -0.39 -0.26", "O 114 (InGa2) 3.07 0.03 0.12", "O 125 (InGa2) 3.07 0.06 -0.41", "Zn 64 (4 O) 3.14 0.26 0.53", "O 112 (In2GaZn) 3.19 0.18 -0.05", "O 79 (InGa2) 3.46 0.14 -0.16", "O 72 (In2Zn2) 3.47 0.19 -0.32", "O 159 (GaZn2) 3.49 0.07 0.08", "O 123 (In3Zn) 3.53 -0.12 -0.03", "O 89 (InGaZn) 3.66 -0.35 0.19", "Ga 27 (4 O) 3.76 -0.32 0.19", "O 118 (InGaZn2) 3.76 0.20 0.18", "Ga 44 (4 O) 3.78 0.16 -0.06"]}, "initial-state_shifts_in_r²SCAN_of_the_cell's_95_O": {"mean_change_from_the_perfect_film_of_the_12_within_4_Å_eV": -0.12, "greatest_eV": {"here": 0.75, "at_the_same_sites_in_the_perfect_film": 0.65}, "number_over_+0.8_eV": {"here": 0, "at_the_same_sites_in_the_perfect_film": 0}}, "mean_seconds_for_one_hole_on_16_vCPUs,_with_the_last_two_starting_from_r²SCAN's_orbitals": {"the start in PBEsol": 300, "r²SCAN": 444, "LAK": 566, "HSE06": 2586}, "run_times": ["r²SCAN ground state, with core levels and field gradients, in VASP, 2 runs (167 to 168 atoms): 681 to 812 s each on 16 vCPUs (Intel Xeon).", "single points with a core hole in r²SCAN, then LAK, then HSE06, in VASP, 3 runs (167 atoms): 3,774 to 4,076 s each on 16 vCPUs (AMD EPYC, Intel Xeon).", "LAK ground state, with core levels and field gradients, in VASP (167 atoms): 825 s on 16 vCPUs (AMD EPYC).", "HSE06 ground state, with core levels and field gradients, in VASP (167 atoms): 3,775 s on 16 vCPUs (AMD EPYC)."]}